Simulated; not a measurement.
{"formula": "RbPbTbCl6", "space_group": "P-31c", "property": "effective masses", "method": {"name": "r²SCAN+rVV10 without spin–orbit coupling or phonons, as the bare bands' conductivity masses, averaged over each edge's carriers at 300 K", "program": "Our DFT code and BoltzTraP2 26.3.1"}, "notes": ["A carrier's mass is the harmonic mean over directions.", "The distance to the next band is the least at one k-point, among the states within 0.1 eV of the edge.", "Spin–orbit coupling on its heavy atoms can change the masses markedly.", "Real 4f levels, which are left out, can lie within the gap, and then take the place of a band edge.", "Coordinates of k are in the reciprocal axes of the conventional cell.", "The remaining notes are on the crystal's structure and ground state.", "Tb is calculated as trivalent, with its 4f electrons held in the core, so their moment and levels are left out. Its PAW file is pslibrary's, regenerated with an added f projector that was set by agreement with VASP.", "The ground state leaves out spin–orbit coupling, which may narrow its gap.", "The gap in r²SCAN+rVV10 is usually too narrow, but the 4f levels that are left out, above all Pr's and Tb's, can really lie inside a wide gap, and make the real one narrower still."], "caution": "Some of these results are doubtful; see the notes after them.", "structure": {"cell": {"a": 7.31, "c": 13.112}, "sites": [["Rb", "2b", 0, 0, 0], ["Pb", "2c", "1/3", "2/3", 0.25], ["Tb", "2d", "2/3", "1/3", 0.25], ["Cl", "12i", 0.0239, 0.3845, 0.6333]], "relaxed_in": "r²SCAN+rVV10", "starting_structure": "a calculated one from the Alexandria database"}, "values": {"electron_mass_mₑ": 3.1, "electron_masses_by_direction_mₑ": {"in the ab plane": 3.0, "along c": 3.1}, "electron_density_of_states_mass_mₑ": 2.8, "effective_density_of_conduction_states_at_300_K_per_cm3": 1.2e+20, "conduction_bottom_at": "Γ", "distance_to_the_next_conduction_band_eV": 0.0, "hole_mass_mₑ": 14, "hole_masses_by_direction_mₑ": {"in the ab plane": 12, "along c": 19}, "hole_density_of_states_mass_mₑ": 19, "effective_density_of_valence_states_at_300_K_per_cm3": 2.1e+21, "valence_top_at": "near k = (0.28, 0.22, 0)", "distance_to_the_next_valence_band_eV": 0.0}, "ground_state": {"method": "r²SCAN+rVV10", "program": "our DFT code", "energy_above_hull_meV_per_atom": 56, "magnetic_order_without_4f_moments": "none"}, "notes_on_the_results": {"on_the_method": {"known_error": "We have no test on bands as narrow as its electrons' and holes', whose masses depend strongly on the functional, and whose real carriers often hop as small polarons."}}, "run_times": {"this_property": ["Our DFT code, r²SCAN+rVV10 single point with band energies, 5 runs (18 atoms, 32 k-points): from 9 s (bands at 24 k-points) to 48 s (bands at 320 k-points) on 16 vCPUs (Intel Xeon), summing to 2.1 min.", "Our DFT code, r²SCAN+rVV10 single point with band energies (18 atoms, 32 k-points, bands at 1 k-point): 24 s on 4 vCPUs (Intel Xeon).", "BoltzTraP2, band interpolation and Boltzmann transport (18 atoms, 10 bands, 130 irreducible k-points): 5 s on 4 vCPUs (Intel Xeon).", "Together these used 36 vCPU-minutes."]}}